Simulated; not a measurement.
{"formula": "RhVSe4", "space_group": "P-1", "property": "band gap", "method": {"name": "HSE06, without phonons or spin–orbit coupling", "program": "dft", "known_error": "In our tests HSE06 left no gap in two magnets that are measured to have one of about 1 eV or more."}, "notes": ["The calculation keeps the crystal's symmetry, so it could miss a gap that needs orbitals or charges to order, or atoms to pair.", "The remaining notes are on the crystal's structure and ground state.", "Without a U, r²SCAN+rVV10 can turn an insulating sulfide or selenide with moments into a metal, as r²SCAN did GaV₄S₈ in our tests, though most such metals had no gap in HSE06 either.", "r²SCAN+rVV10 can give a metal moments that are too large, or that the real one lacks, and can choose the wrong order."], "caution": "The crystal's structure or ground state is in some doubt; see the notes after the results.", "structure": {"cell": {"a": 3.536, "b": 5.901, "c": 6.702, "alpha": 64.04, "beta": 74.76, "gamma": 85.67}, "sites": [["Rh", "1a", 0, 0, 0], ["V", "1e", 0.5, 0.5, 0], ["Se", "2i", 0.1266, 0.4602, 0.7442], ["Se", "2i", 0.3711, 0.0394, 0.2531]], "relaxed_in": "r²SCAN+rVV10", "starting_structure": "a calculated one from the Alexandria database"}, "values": {"band_gap_eV": 0.0}, "ground_state": {"method": "r²SCAN+rVV10", "program": "dft", "energy_above_hull_meV_per_atom": 103, "band_gap_eV": 0.0, "magnetic_order": "ferromagnetic", "kind_of_order_is_decided_in_this_method": false}, "notes_on_the_results": {"notes": ["Neither spin has a gap at the Fermi level in HSE06.", "The remaining notes are on the crystal's structure and ground state.", "The crystal's relaxation began in space group C2/m with 6 atoms in the primitive cell, and didn't keep that symmetry.", "Another structure of this formula, one built by analogy with a form of IrVSe₄, in space group Cm, lies 80 meV per atom below the crystal.", "The magnetic order is undecided, since an order that lay near or below parallel spins in rougher runs has no final run on this structure."]}, "run_times": {"this_property": ["HSE06 single point with band energies, 2 runs (6 atoms, 128 k-points, bands at 8 k-points, spin-polarised): 46 to 76 s each on 16 vCPUs.", "PBEsol+U single point, 6 runs (6 atoms, 36 k-points, spin-polarised): 4 to 5 s each on 4 vCPUs (AMD EPYC), summing to 27 s.", "PBEsol+U search for the lowest filling of the orbitals (6 atoms, 36 k-points, spin-polarised, light settings): 35 s on 4 vCPUs (AMD EPYC).", "Together these used 37 vCPU-minutes."]}}